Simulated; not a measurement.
{"step": "HCHO* → HCO* + H*", "covered_by": "acac*, 4 in the cell, or 2.5 a nm²", "abbreviations": {"acac": "acetylacetonate, C5H7O2"}, "face": "Ru(0001)", "about": "Part of a network of reactions for the thermal atomic layer deposition of Ru on itself. The slab was cut from the crystal at rev-vdW-DF2's lattice (a = 2.711, c = 4.276 Å), and is 6.4 Å thick, with its lowest 50% of atoms held. In rev-vdW-DF2's tests of this slab with Cl, CO and an adatom, a finer k-mesh than the energies' moved an energy of adsorption by up to 0.01 eV (0.5%), a wider cell (where the site was the same) by 0.01 eV (0.6%), and more held layers by 0.07 eV (3.3%), where the percentages are of those energies' mean size.", "method": "Plane-wave PAW DFT in our DFT code. rev-vdW-DF2 made the structures and vibrations, from starts that learned potentials proposed, and r²SCAN+rVV10, optB88-vdW and RPBE are single points on those structures. optB88-vdW is close kin to rev-vdW-DF2, so their agreement shows little. RPBE has no dispersion, so it binds large fragments too weakly, to the slab and to each other. A star marks what is adsorbed. Energies are electronic, with no zero-point energy unless they say so. PET-MAD ran with D3 dispersion. The slab is Ru100, with its lowest 50 atoms held, in a cell of 1.59 nm² by 25 Å, with a dipole correction. Its k-mesh is 2×2 shifted for structures and 3×3 shifted for energies, which are extrapolated from a Gaussian smearing of 0.2 eV. Each energy had a search for lower electronic states. rev-vdW-DF2's also tested for a magnet, and the other methods have spin only where it found one. In a bond or a structure the slab's atoms are marked (s) and the layer's (l), and z is from the slab's highest atom under the layer alone. Atoms count as bonded within 1.22 times the sum of their covalent radii plus 0.1 Å, and hollows of different stacking aren't told apart. Wavenumbers are with the slab held still, so by the reduced mass the stretch of a bond to one of its atoms is too low, by up to about half where that atom is much the lighter. The layer is held still too, so the stretch of a heavy atom's bond to one of its light atoms can be several times too low. The layer's copies are spectators, and whatever the equation names is added to them. Every structure has that same count, which stay whole on the slab but are arranged anew, and its energy is taken against the layer alone, as its own search arranged it, which needn't be the lowest way. What is added can squeeze the spectators into the rest of a small cell, which can cost more than on a wide face at this coverage. Only a metal atom that is added, bare or in a complex, may bond to spectators, and not if one of its ligands is their like. Any other bond to one counts as another species, and so as another step. Whether such a layer would form, or last at a process's temperature, isn't tested here. Each reactant and product is at its lowest found, in a cell of its own with the whole layer.", "the_layer_alone_in_rev-vdW-DF2": {"copies_by_their_bonds": {"C to 1 Ru (×2); O to 1 Ru (×2)": 2, "C to 1 Ru (×3); O to 1 Ru; O to 2 Ru": 1, "C to 1 Ru; H to 1 Ru (×2); O to 1 Ru (×2)": 1}}, "search": "The learned potential PET-MAD began 18 scans and 40 guesses with the bonds half made, tried tops in 64 further arrangements of the spectators, and refined the lowest. DFT tried 3 of its lowest paths, and a lower one may exist. Moves between sites, of the spectators too, are taken to be faster than the step.", "known_errors": ["Against 15 barriers of small molecules on Ru, Rh, Ir and NiAl, derived from measurements (three are those of functionals that match molecular beams, one of them RPBE), the mean absolute error was 0.41 eV (46% of the mean size) in rev-vdW-DF2, 0.50 (55%) in r²SCAN+rVV10, 0.35 (39%) in optB88-vdW and 0.16 (18%) in RPBE. On average rev-vdW-DF2 put the 7 from the gas 0.56 eV (77%) too low, the 5 splittings on the surface 0.29 eV (31%) too low and the 3 recombinations 0.28 eV (22%) too high. In rev-vdW-DF2, 29 differences between them of over 0.2 eV (0.87 on average) were 58% off, and 86% had the right sign. So rev-vdW-DF2 missed our pass mark (0.2 eV and 25%, with differences under 50% off and 85% right in sign). RPBE met it. Trends between faces are barely tested. No measured case had a halogen, a precursor or a large ligand, or was on Mo or a silicide.", "That check is of clean faces. Among spectators only two values were checked, water's binding among O on Ru and CO's barrier to burning among O on Rh (with 0.44 of a layer, against the measured 0.5), and the mean absolute error was 0.18 eV (20% of the mean size) in rev-vdW-DF2, 0.33 (37%) in r²SCAN+rVV10, 0.18 (21%) in optB88-vdW and 0.27 (30%) in RPBE. These are too few for a pass.", "A lower arrangement may exist. A fragment that is no step's reactant has seldom had such a start.", "Of 161 random states and tops on covered faces, a search twice as long from another seed found one lower by over 0.1 eV for 29 (18%), by 1.12 eV at most, and only a higher one for 25. It found one for 1 of the 2 that had none.", "In 14 random cases with no spin in the narrower cells, VASP's r²SCAN+rVV10 gave the saddles' heights over their two ends within 0.008 eV of this program's on average (1.0% of their mean size), and 0.04 eV at worst."], "outcome": "The top is a saddle that was converged on DFT's forces, with a negative curvature along its mode. DFT relaxations from its two sides gave the structures before and after it. Those could stop at 0.05 eV/Å, so either may be a shelf and no true minimum.", "top_above_the_reactants_eV": {"covered": {"rev-vdW-DF2": 0.39, "r²SCAN+rVV10": 0.47, "optB88-vdW": 0.49, "RPBE": 0.4, "range": "0.10 eV, 23% of their mean size (0.10 eV without RPBE)"}, "clean": {"rev-vdW-DF2": 0.13, "r²SCAN+rVV10": 0.1, "optB88-vdW": 0.21, "RPBE": 0.14}}, "top_above_the_free_molecule_eV": {"covered": {"rev-vdW-DF2": -0.95, "r²SCAN+rVV10": -1.03, "optB88-vdW": -0.79, "RPBE": 0.22, "range": "1.25 eV, 167% of their mean size (0.24 eV without RPBE)", "signs": "differ, but only by RPBE's"}, "clean": {"rev-vdW-DF2": -1.27, "r²SCAN+rVV10": -1.51, "optB88-vdW": -1.15, "RPBE": -0.45}}, "top_above_the_products_eV": {"covered": {"rev-vdW-DF2": 0.84, "r²SCAN+rVV10": 0.9, "optB88-vdW": 1.04, "RPBE": 1.07, "range": "0.23 eV, 24% of their mean size (0.20 eV without RPBE)"}, "clean": {"rev-vdW-DF2": 0.55, "r²SCAN+rVV10": 0.6, "optB88-vdW": 0.54, "RPBE": 0.51}}, "reaction_energy_eV": {"covered": {"rev-vdW-DF2": -0.45, "r²SCAN+rVV10": -0.43, "optB88-vdW": -0.55, "RPBE": -0.67, "range": "0.24 eV, 46% of their mean size (0.12 eV without RPBE)", "signs": "agree"}, "clean": {"rev-vdW-DF2": -0.42, "r²SCAN+rVV10": -0.5, "optB88-vdW": -0.33, "RPBE": -0.37}}, "rise_of_the_top_from_the_clean_face_eV": {"rev-vdW-DF2": 0.31, "r²SCAN+rVV10": 0.47, "optB88-vdW": 0.36, "RPBE": 0.67, "range": "0.36 eV, 80% of their mean size (0.16 eV without RPBE)", "signs": "agree"}, "rates": {"about": "By transition-state theory, at kT/h over the highest in free energy of the top and the two sides, with no tunnelling, diffusion or count of equivalent paths. Where two fragments meet, a constant is per site, and is to be multiplied by both coverages. The adsorbate's atoms vibrate harmonically on a rigid slab, with imaginary modes and those under 50 cm⁻¹ raised to that, which understates the entropy of what is loosely bound. They leave out the layer's own vibrations and the entropy of its arrangements.", "°C": [200, 300, 400], "forward": {"rev-vdW-DF2_zero_point_change_to_the_top_eV": -0.15, "rev-vdW-DF2_prefactor_over_the_top_at_300_°C_per_s": "1.1e+13", "log10_rate_constant_per_s": {"rev-vdW-DF2": [10.4, 10.9, 11.3], "r²SCAN+rVV10": [9.5, 10.2, 10.7], "optB88-vdW": [9.3, 10.1, 10.6], "RPBE": [10.2, 10.8, 11.2], "range": [1.1, 0.8, 0.7], "range_without_RPBE": [1.1, 0.8, 0.7]}}, "backward": {"rev-vdW-DF2_zero_point_change_to_the_top_eV": 0.0, "rev-vdW-DF2_prefactor_over_the_top_at_300_°C_per_s": "6.0e+12", "log10_rate_constant_per_s": {"rev-vdW-DF2": [3.8, 5.4, 6.5], "r²SCAN+rVV10": [3.1, 4.8, 6.0], "optB88-vdW": [1.7, 3.6, 5.0], "RPBE": [1.3, 3.4, 4.8], "range": [2.5, 2.0, 1.7], "range_without_RPBE": [2.1, 1.8, 1.5]}}, "from_the_gas": {"about": "Of an ideal gas that is trapped at every collision, and then either leaves or takes this step, on 15 sites a nm². It assumes a free way to where the path begins, which may be a ready hole in the layer, so the real chance may be orders of magnitude lower.", "collisions_per_site_and_s_at_10_Pa": [15000.0, 13000.0, 12000.0], "log10_chance_per_collision_if_the_way_in_is_free": {"rev-vdW-DF2": [0.0, 0.0, 0.0], "r²SCAN+rVV10": [0.0, 0.0, 0.0], "optB88-vdW": [0.0, 0.0, 0.0], "RPBE": [-5.9, -5.5, -5.2], "range": [5.9, 5.5, 5.2], "range_without_RPBE": [0.0, 0.0, 0.0]}}}, "in_rev-vdW-DF2": {"apart": {"HCHO*": "C to 1 Ru; O to 2 Ru", "HCO*": "C to 1 Ru; O to 1 Ru", "H*": "H to 3 Ru"}, "along_the_path": {"before": {"eV_against_the_top_on_the_structures_mesh": -0.15, "parting_C1–H2_Å": 1.2, "bonded": "C to 2 Ru; H to 1 Ru; O to 1 Ru"}, "top": {"eV_against_the_top_on_the_structures_mesh": 0.0, "parting_C1–H2_Å": 1.62, "bonded": "C to 2 Ru; H to 1 Ru; O to 1 Ru"}, "after": {"eV_against_the_top_on_the_structures_mesh": -0.33, "parting_C1–H2_Å": 2.68, "bonded": "C to 2 Ru; H to 3 Ru; O to 1 Ru"}}, "at_the_top": {"bonds_to_the_slab_Å": {"C1–Ru(s)": [2.14, 2.22], "H2–Ru(s)": [1.65], "O4–Ru(s)": [2.07]}, "own_bonds_Å": {"C1–H3": 1.11, "C1–O4": 1.32}, "bader_charge_e": -0.67, "bader_charges_e": {"C1": 0.41, "H2": -0.07, "H3": 0.02, "O4": -1.03}, "work_function_eV": {"the_layer_alone": 3.63, "with_it": 3.84}, "wavenumbers_cm-1": "609i 184 213 267 377 496 558 910 1129 1196 1906 2858", "to_the_nearest_spectators_Å": ["H3–H(l) 2.14", "H2–H(l) 2.19", "H3–H(l) 2.22"], "structure_Å": "C1 0.00 0.00 1.57; H2 -1.51 -0.60 1.53; H3 0.15 -0.63 2.47; O4 -0.03 1.30 1.84; Ru(s) 1.26 -0.45 -0.10; Ru(s) -1.38 -0.45 -0.11; Ru(s) -0.05 1.89 -0.13; H(l) 0.16 -2.41 3.67; H(l) -2.94 -0.67 3.19; H(l) 2.34 -0.98 2.29"}}, "notes": ["Some of the clean face's values are from a cell of another width."], "doubts": ["The barrier to getting through the layer from the gas has no estimate here, and may be what limits this step.", "Some of these results are doubtful; see the notes after them."], "notes_on_the_results": {"doubts": ["In rev-vdW-DF2 1 of 4 starts of HCO* didn't stay as they were. The lowest of those became CO* + H*, 0.92 eV below the given state, which may be short-lived.", "In rev-vdW-DF2 2 of 5 starts of HCO* on the clean face didn't stay as they were. The lowest of those became CO* + H*, 1.00 eV below the given state, which may be short-lived."]}, "run_times": ["a search for a fragment's layers with the learned potential PET-MAD (226 atoms): 8,138 s on 16 vCPUs (AMD EPYC).", "anneals by molecular dynamics, and relaxations with a learned potential, and not DFT (156 atoms): 108 s on one shared H100.", "relaxations with a learned potential, and not DFT (156 atoms): 3 s on one shared H100.", "rev-vdW-DF2 relaxation of a slab in our DFT code, 4 runs (156 atoms): 301 to 1,219 s each on 16 vCPUs (AMD EPYC).", "a run of our DFT code that needed more memory (156 atoms): 382 s on 16 vCPUs (AMD EPYC).", "rev-vdW-DF2 single point on a slab in our DFT code, with a search for lower electronic states (156 atoms): 546 s on 32 vCPUs (AMD EPYC).", "a search for a fragment's poses with the learned potential PET-MAD (104 atoms): 192 s on 16 vCPUs (AMD EPYC).", "a search for a step's saddles with the learned potential PET-MAD, 2 runs (104 to 160 atoms): 1,345 to 1,720 s each on 16 vCPUs (Intel Xeon).", "a search for a fragment's poses among spectators with the learned potential PET-MAD (160 atoms): 909 s on 16 vCPUs (AMD EPYC).", "rev-vdW-DF2 search for a saddle and its ends in our DFT code, with the learned potential PET-MAD choosing the steps (160 atoms): 3,704 s on 16 vCPUs (Intel Xeon).", "rev-vdW-DF2 single point on a slab in our DFT code, with a search for lower electronic states, 3 runs (156 to 160 atoms): 96 to 1,074 s each on 16 vCPUs (AMD EPYC).", "r²SCAN+rVV10 single point on a slab in our DFT code, with a search for lower electronic states, 2 runs (156 to 160 atoms): 438 to 575 s each on 16 vCPUs (AMD EPYC).", "optB88-vdW single point on a slab in our DFT code, with a search for lower electronic states, 2 runs (156 to 160 atoms): 132 to 174 s each on 16 vCPUs (AMD EPYC).", "RPBE single point on a slab in our DFT code, with a search for lower electronic states, 2 runs (156 to 160 atoms): 94 to 143 s each on 16 vCPUs (AMD EPYC).", "rev-vdW-DF2 force constants of an adsorbate by finite differences in our DFT code (160 atoms): 1,367 s on 16 vCPUs (AMD EPYC)."]}